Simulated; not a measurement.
{"formula": "Mg2NiSi", "space_group": "P6_3/mmc", "property": "band gap", "method": {"name": "HSE06, without phonons or spin–orbit coupling", "program": "dft", "known_error": "In our tests HSE06 closed several narrow gaps, of up to 0.3 eV, and an optical one of 0.75 eV. A zero can also be false where the real crystal has a lower symmetry."}, "values": {"band_gap_eV": 0.0}, "structure": {"cell": {"a": 4.088, "c": 8.63}, "sites": [["Mg", "4f", "1/3", "2/3", 0.5887], ["Ni", "2c", "1/3", "2/3", 0.25], ["Si", "2b", 0, 0, 0.25]], "relaxed_in": "r²SCAN", "starting_structure": "a calculated one from the Alexandria database"}, "ground_state": {"method": "r²SCAN", "program": "dft", "energy_above_hull_meV_per_atom": 65, "band_gap_eV": 0.0, "magnetic_order": "none"}, "run_times": {"this_property": ["HSE06 single point with band energies (8 atoms, 196 k-points, bands at 5 k-points): 30 s on 16 vCPUs (AMD EPYC)."]}}